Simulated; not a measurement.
{"material": "amorphous SiO₂/largely crystalline HfO₂ with an oxide layer of Ho, at 10.9×10¹⁴ cations/cm²", "family": "thinner and thicker dipole layers between amorphous silica and largely crystalline hafnia", "design": {"dopant": "Ho", "codopant": null, "share": 50, "cations": 12}, "added_cations_1e14_per_cm2": {"Ho": 10.88}, "method": "Learned potentials made this structure. NEP89 quenched the two films, and PET-MAD relaxed them, and then, with every mass set to 25 u, melted the middle of the stack at 5000 K, held it at 3200 K for 4.5 ps, cooled it to 1400 K in 9 ps and then to 100 K, and relaxed it. r²SCAN in our DFT code at 500 eV (PAW, Γ point, dipole correction) then relaxed it for up to 12 steps, towards 0.12 eV/Å. Atoms tagged 0 stayed where the potentials put them, and those tagged 2 moved as one body. The undoped stacks' and crystalline oxides' values were calculated beforehand in our DFT code, with the same PAW files. A threshold shift is the vacuum step of a blank, which is the same stack with a layer of HfO₂, less this stack's. The learned potential is poor for open 4f shells, so it melted Y in place of Ho, and only the DFT relaxation tells the two apart. There Ho is trivalent, with its 4f electrons held in the core, so their levels are left out of the gap. The blank's layer has as many cations as this one. What HSE06 adds to the blank is taken from a blank with eight. No cell was tested for whether bonds still join the silica to the hafnia.", "check_against_measurements": "At this dose the method failed its check. With La, Al and Y, mean shifts from the blank were 0.37 V off, where predicting no shift gives 0.29, though the three came out in the measured order. From the stack with no layer, which wasn't the check's zero, they were 0.20 V off. The measured values were interpolated or scaled from other doses, and the other elements and quantities are unchecked at this one. No measured shift was compared for Ho.", "limits": "There is no silicon channel, gate metal or fixed charge, and the layer was put at the interface by hand. The potentials have no explicit long-range electrostatics. PET-MAD's energies favour large dipoles more than r²SCAN's do, so it probably exaggerates differences between layers. The slab's free faces can set its gap. The melt's height is fixed by an assumed volume for each oxide, which the added thickness mostly repeats.", "note": "This is one small glass. Its step scatters from glass to glass by 0.6 to 1.2 V, depending on the layer, so only the mean of many is a prediction. A state's shares are as our DFT code divides it among the atoms, and another division would give other shares.", "caution": "Some of these results are doubtful; see the notes after them.", "zero_of_the_shifts": "The blank only adds HfO₂ to HfO₂, which should shift nothing, yet its vacuum step lies 0.41 ± 0.05 V from that of the stack with no layer, for an unknown cause. So the zero of these shifts is unsure by about that much, and those from the blank were mostly more negative than the measured ones.", "threshold_shift_of_all_cells_V": {"mean": -0.715, "standard_error": 0.075, "cells": 128, "mean_from_the_stack_with_no_layer": -0.305}, "r2SCAN": {"vacuum_step_hafnia_less_silica_eV": -1.306, "slab_gap_eV": 4.193, "highest_filled_state_shares": {"O": 0.96, "Si": 0.0, "Hf": 0.04, "Ho": 0.0}, "lowest_empty_state_shares": {"O": 0.58, "Si": 0.04, "Hf": 0.05, "Ho": 0.32}, "threshold_shift_V": -0.442, "largest_force_left_eV_per_angstrom": 0.098, "dopants": {"Ho": {"effective_coordination_number": 5.01, "oxygen_bond_angstrom": 2.217, "share_of_its_oxygens_on_Si": 0.5, "share_of_its_oxygens_on_Hf": 0.5}}, "Si_O_Si_bridges": 39, "oxygens_on_one_Si": 18, "O_O_bonds": 0}, "structure_from_the_learned_potentials": {"cell_angstrom": [10.5, 10.5, 31.0], "elements": "O Si O O O Si Si Si Si O O Si O O O O Si O O O O O O Si O Si O O O O O Si O O O O Si O O Si O O Si O Si Si O O O Si Si Si Si O Si Si O Si O O O Si Si O O O O O O O O O O Hf O O O Hf Hf Hf O O O Hf O O O O Hf Hf Hf Hf O Hf Hf O O O O O Hf Hf O O O Hf Hf Hf O O O O O O O Hf O O O O O O O Hf O O Hf Hf Hf O O Hf O O O O Hf O O O O O O Hf O Ho O O Ho Ho O Ho Ho Ho Ho O O O O Ho O Ho O O O Ho O O O O O Ho O Ho", "tags": "100111011111110000011000110101110111101010111000010100011101000001110001222211122121211111112122112221212221222211121112211212122111221122112212111111111111111111111111111111", "positions_angstrom": [[2.996, 7.978, 15.507], [4.524, 10.298, 6.067], [1.972, 4.996, 6.613], [10.132, 1.391, 14.501], [1.48, 3.752, 10.776], [1.698, 4.81, 15.782], [3.104, 3.962, 7.184], [7.975, 8.662, 12.872], [2.362, 7.296, 14.18], [9.614, 6.622, 10.698], [7.351, 8.538, 11.364], [0.552, 8.985, 12.382], [2.753, 3.552, 15.724], [7.449, 4.718, 10.929], [4.598, 0.019, 7.705], [3.506, 0.895, 5.404], [0.924, 6.164, 7.079], [7.426, 4.479, 6.461], [9.435, 8.549, 8.777], [1.764, 2.275, 13.006], [7.211, 9.981, 13.52], [1.912, 10.171, 7.009], [0.801, 6.593, 8.648], [9.848, 1.529, 6.412], [4.583, 0.283, 13.899], [6.3, 7.74, 10.396], [3.828, 8.836, 5.843], [6.061, 10.158, 15.903], [4.62, 3.964, 6.516], [2.012, 0.986, 15.45], [3.27, 5.608, 11.076], [10.416, 7.57, 9.7], [3.237, 8.404, 8.362], [1.373, 10.305, 12.991], [5.433, 8.837, 9.637], [4.763, 4.984, 13.252], [2.684, 2.142, 16.561], [7.57, 10.186, 7.661], [5.504, 6.799, 11.464], [2.565, 8.672, 6.888], [6.127, 1.543, 11.76], [9.697, 3.078, 6.818], [1.122, 1.103, 14.005], [3.497, 7.36, 13.032], [4.236, 6.168, 12.245], [2.15, 1.126, 6.287], [9.974, 0.565, 7.725], [9.91, 5.659, 6.695], [6.497, 2.114, 7.048], [2.985, 4.227, 10.266], [7.138, 0.727, 6.477], [6.114, 0.382, 14.451], [8.919, 4.444, 7.166], [8.658, 4.427, 8.785], [4.135, 9.626, 8.99], [7.305, 5.098, 9.378], [3.487, 10.474, 10.166], [0.637, 3.181, 12.07], [6.092, 4.233, 8.663], [0.779, 8.557, 10.824], [2.488, 2.455, 7.183], [8.942, 10.105, 8.543], [6.124, 3.7, 7.119], [1.508, 7.546, 6.405], [8.492, 1.073, 5.632], [6.976, 6.696, 9.323], [8.638, 0.252, 9.951], [9.462, 9.392, 12.598], [3.309, 4.565, 8.649], [6.03, 0.002, 5.531], [0.724, 1.404, 5.555], [3.996, 3.111, 10.895], [3.604, 2.741, 23.778], [5.354, 3.858, 24.059], [0.108, 5.268, 23.577], [5.348, 5.229, 25.528], [3.646, 1.663, 19.926], [7.112, 0.154, 21.493], [5.261, 2.851, 20.356], [7.107, 1.275, 25.169], [7.105, 0.018, 23.587], [5.403, 9.362, 21.92], [1.853, 10.479, 25.541], [1.898, 8.346, 19.986], [7.102, 7.992, 23.77], [5.407, 1.398, 21.743], [1.813, 9.406, 21.881], [3.647, 9.446, 20.094], [7.293, 5.207, 17.983], [3.578, 0.303, 21.522], [0.193, 5.577, 21.449], [1.927, 2.837, 20.132], [3.593, 5.269, 23.577], [0.017, 5.392, 18.059], [8.858, 3.857, 24.062], [8.851, 5.232, 25.529], [0.661, 4.473, 19.77], [5.265, 4.11, 21.922], [8.86, 10.479, 25.539], [5.355, 10.48, 25.542], [5.352, 9.11, 24.069], [3.542, 5.547, 21.382], [3.601, 0.017, 23.585], [8.744, 1.418, 21.643], [0.107, 2.742, 23.78], [3.598, 6.52, 25.163], [1.855, 3.859, 24.066], [8.69, 2.834, 20.134], [0.106, 0.02, 23.581], [0.101, 7.994, 23.773], [5.358, 2.422, 25.588], [1.847, 7.672, 25.592], [7.011, 1.577, 19.649], [1.707, 2.215, 17.848], [1.779, 1.425, 21.597], [3.606, 1.272, 25.169], [0.143, 4.418, 16.034], [8.863, 9.907, 17.838], [7.473, 4.205, 13.587], [1.857, 2.422, 25.596], [5.352, 7.67, 25.591], [6.965, 9.389, 19.865], [1.962, 5.631, 17.171], [7.1, 6.522, 25.158], [5.468, 5.406, 16.938], [7.097, 5.268, 23.573], [5.268, 8.174, 20.098], [8.853, 9.11, 24.065], [0.107, 1.271, 25.169], [10.466, 1.76, 19.791], [5.172, 6.738, 21.548], [10.495, 0.286, 21.513], [7.109, 2.743, 23.775], [8.848, 7.672, 25.59], [9.064, 6.669, 21.154], [1.894, 4.096, 21.908], [1.85, 9.11, 24.066], [3.6, 7.993, 23.778], [6.824, 4.117, 19.718], [0.171, 9.57, 19.897], [1.851, 5.23, 25.539], [8.856, 2.422, 25.596], [8.832, 9.427, 21.918], [0.101, 6.524, 25.162], [5.04, 8.703, 17.899], [8.884, 8.091, 19.439], [8.843, 6.489, 17.716], [6.69, 1.9, 14.612], [3.817, 9.888, 16.355], [8.862, 5.634, 12.395], [8.121, 7.289, 13.61], [0.394, 0.226, 18.019], [9.021, 3.272, 14.845], [8.268, 0.901, 11.796], [5.971, 3.633, 11.902], [4.146, 1.568, 16.835], [10.458, 4.268, 13.102], [1.843, 6.741, 21.486], [6.774, 6.791, 19.369], [7.097, 5.655, 21.395], [3.629, 4.15, 19.891], [6.833, 10.435, 17.929], [2.037, 9.315, 17.967], [2.056, 5.735, 14.525], [9.913, 2.235, 11.681], [3.881, 6.807, 17.417], [0.983, 7.851, 13.486], [7.581, 3.99, 16.346], [3.541, 6.938, 19.555], [8.958, 4.087, 21.714], [9.034, 4.026, 18.5], [5.814, 4.005, 15.179], [0.452, 7.019, 19.208], [3.942, 1.057, 11.862]]}, "structure_after_r2SCAN": {"cell_angstrom": [10.5, 10.5, 31.0], "elements": "O Si O O O Si Si Si Si O O Si O O O O Si O O O O O O Si O Si O O O O O Si O O O O Si O O Si O O Si O Si Si O O O Si Si Si Si O Si Si O Si O O O Si Si O O O O O O O O O O Hf O O O Hf Hf Hf O O O Hf O O O O Hf Hf Hf Hf O Hf Hf O O O O O Hf Hf O O O Hf Hf Hf O O O O O O O Hf O O O O O O O Hf O O Hf Hf Hf O O Hf O O O O Hf O O O O O O Hf O Ho O O Ho Ho O Ho Ho Ho Ho O O O O Ho O Ho O O O Ho O O O O O Ho O Ho", "tags": "100111011111110000011000110101110111101010111000010100011101000001110001222211122121211111112122112221212221222211121112211212122111221122112212111111111111111111111111111111", "positions_angstrom": [[2.934, 7.871, 15.264], [4.524, 10.298, 6.067], [1.972, 4.996, 6.613], [10.09, 1.256, 14.415], [1.286, 3.62, 10.539], [1.664, 4.696, 15.366], [3.104, 3.962, 7.184], [7.93, 8.548, 12.74], [2.328, 7.238, 13.913], [9.647, 6.631, 10.691], [7.309, 8.191, 11.282], [0.479, 8.964, 12.231], [2.757, 3.468, 15.308], [7.407, 4.956, 10.826], [4.598, 0.019, 7.705], [3.506, 0.895, 5.404], [0.924, 6.164, 7.079], [7.426, 4.479, 6.461], [9.435, 8.549, 8.777], [1.634, 2.25, 12.813], [7.067, 9.864, 13.225], [1.912, 10.171, 7.009], [0.801, 6.593, 8.648], [9.848, 1.529, 6.412], [4.522, 0.336, 13.673], [6.236, 7.652, 10.2], [3.828, 8.836, 5.843], [5.926, 9.917, 15.577], [4.62, 3.964, 6.516], [2.03, 0.913, 15.158], [2.918, 5.547, 11.071], [10.419, 7.569, 9.669], [3.237, 8.404, 8.362], [1.301, 10.278, 12.794], [5.469, 8.914, 9.613], [4.745, 4.94, 12.96], [2.714, 2.09, 16.199], [7.57, 10.186, 7.661], [5.255, 6.616, 10.992], [2.565, 8.672, 6.888], [6.007, 1.615, 11.603], [9.697, 3.078, 6.818], [1.049, 1.045, 13.807], [3.515, 7.383, 12.815], [4.103, 6.115, 12.015], [2.15, 1.126, 6.287], [9.974, 0.565, 7.725], [9.91, 5.659, 6.695], [6.497, 2.114, 7.048], [2.795, 4.194, 10.19], [7.138, 0.727, 6.477], [6.044, 0.262, 14.219], [8.919, 4.444, 7.166], [8.658, 4.427, 8.785], [4.135, 9.626, 8.99], [7.314, 5.192, 9.263], [3.412, 10.458, 10.123], [0.495, 3.14, 11.897], [6.092, 4.233, 8.663], [0.796, 8.584, 10.693], [2.488, 2.455, 7.183], [8.942, 10.105, 8.543], [6.124, 3.7, 7.119], [1.508, 7.546, 6.405], [8.492, 1.073, 5.632], [6.957, 6.755, 9.025], [8.582, 0.217, 9.95], [9.381, 9.322, 12.445], [3.309, 4.565, 8.649], [6.03, 0.002, 5.531], [0.724, 1.404, 5.555], [3.838, 3.112, 10.799], [3.5, 2.706, 23.225], [5.25, 3.823, 23.507], [0.003, 5.233, 23.025], [5.243, 5.194, 24.976], [3.557, 1.637, 19.418], [7.021, 0.116, 20.952], [5.169, 2.825, 19.819], [7.002, 1.24, 24.616], [7.0, -0.017, 23.034], [5.322, 9.334, 21.375], [1.749, 10.444, 24.988], [1.784, 8.326, 19.475], [6.997, 7.957, 23.217], [5.326, 1.369, 21.198], [1.693, 9.374, 21.338], [3.55, 9.406, 19.584], [7.232, 5.183, 17.495], [3.486, 0.279, 20.982], [0.088, 5.547, 20.927], [1.837, 2.809, 19.605], [3.488, 5.234, 23.025], [-0.061, 5.372, 17.556], [8.753, 3.822, 23.51], [8.746, 5.196, 24.977], [0.571, 4.451, 19.257], [5.167, 4.078, 21.373], [8.755, 10.444, 24.986], [5.25, 10.445, 24.99], [5.247, 9.075, 23.517], [3.441, 5.521, 20.843], [3.497, -0.018, 23.033], [8.642, 1.392, 21.119], [0.002, 2.707, 23.227], [3.493, 6.485, 24.61], [1.75, 3.824, 23.513], [8.594, 2.812, 19.624], [0.002, -0.016, 23.029], [-0.004, 7.958, 23.22], [5.254, 2.387, 25.036], [1.742, 7.637, 25.04], [6.932, 1.561, 19.109], [1.682, 2.207, 17.434], [1.67, 1.38, 21.045], [3.501, 1.237, 24.616], [0.108, 4.294, 15.611], [8.789, 9.928, 17.321], [7.365, 3.999, 13.232], [1.753, 2.386, 25.043], [5.248, 7.634, 25.038], [6.877, 9.361, 19.305], [1.914, 5.529, 16.745], [6.995, 6.487, 24.606], [5.417, 5.263, 16.456], [6.993, 5.233, 23.021], [5.176, 8.13, 19.578], [8.748, 9.075, 23.513], [0.002, 1.236, 24.617], [10.352, 1.728, 19.25], [5.086, 6.691, 21.024], [10.387, 0.255, 20.965], [7.004, 2.708, 23.222], [8.743, 7.637, 25.037], [8.966, 6.628, 20.567], [1.806, 4.063, 21.37], [1.746, 9.075, 23.513], [3.495, 7.958, 23.226], [6.752, 4.089, 19.218], [0.045, 9.54, 19.353], [1.747, 5.195, 24.987], [8.751, 2.387, 25.043], [8.723, 9.389, 21.362], [-0.004, 6.489, 24.61], [4.88, 8.534, 17.478], [8.798, 8.053, 18.875], [8.766, 6.468, 17.185], [6.802, 1.679, 14.465], [3.696, 9.777, 16.112], [8.791, 5.644, 12.322], [8.105, 7.248, 13.599], [0.285, 0.243, 17.509], [8.938, 3.127, 14.502], [8.078, 0.892, 11.752], [5.88, 3.698, 11.485], [4.177, 1.528, 16.488], [10.383, 4.277, 12.892], [1.725, 6.708, 20.972], [6.69, 6.753, 18.857], [7.002, 5.621, 20.861], [3.544, 4.125, 19.336], [6.804, 10.471, 17.458], [1.935, 9.385, 17.517], [2.049, 5.652, 14.136], [9.727, 2.192, 11.683], [3.854, 6.62, 16.992], [0.933, 7.819, 13.303], [7.528, 3.89, 15.923], [3.42, 6.883, 19.083], [8.853, 4.066, 21.197], [8.96, 4.018, 18.012], [5.765, 3.797, 14.8], [0.371, 7.024, 18.649], [3.826, 1.121, 11.751]]}, "notes_on_the_results": {"known_limit": "Where our DFT code holds a lanthanide's 4f shell in the core, it uses pslibrary's PAW files with an added f projector. That projector was set by agreement with VASP, so a repeat in VASP isn't wholly independent. "}, "run_times": ["melt and quench of 2 cells with the learned potential PET-MAD, 64 runs (174 atoms): 2,765 to 5,926 s each on 4 vCPUs (AMD EPYC, Intel Xeon).", "r²SCAN relaxation in our DFT code, 128 runs (174 atoms): 174 to 1,104 s each on 16 vCPUs (AMD EPYC, Intel Xeon).", "HSE06 single point in our DFT code, 4 runs (174 atoms): 585 to 1,023 s each on 16 vCPUs (AMD EPYC, Intel Xeon)."]}